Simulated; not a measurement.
{"property": "capture of carriers at a defect's level", "host": "zinc-blende GaAs", "formula": "GaAs", "space_group": "F-43m", "defect": "a vacancy of As next to an interstitial H", "symbol": "v_As–H_i", "level": "(+2/+1)", "series": ["Capture at the levels of v_As–H_i in zinc-blende GaAs", "Capture at the (+2/+1) level of v_As in zinc-blende GaAs, alone and with a neighbouring defect", "Capture at the (+2/+1) level of H_i in zinc-blende GaAs, alone and with a neighbouring defect"], "method": "Every value is calculated by DFT, and not measured, in our plane-wave PAW DFT code. Each is under its method's name: the screened hybrid HSE06; DD-r²SCAN, which is r²SCAN with a share of 1/ε∞ = 0.086 of unscreened exact exchange; the middle-range hybrid HISS; or plain r²SCAN, whose gap is too narrow. The cell has 216 sites, on r²SCAN's lattice, with one mean-value k-point and smooth cutoffs centred on 480 eV (HSE06 and HISS) and 510 eV (DD-r²SCAN and r²SCAN). The defect's runs and the band edges take large frozen cores for As. Each charge's start came from a search of many sites, shapes and spins in r²SCAN and HSE06, on an earlier build. HSE06 relaxed those starts. To find two states that a downhill path joins, one charge's structure is then given the other charge and relaxed. Each method relaxed both states at those spins, and followed each along the line through the minima, with closed shells kept unpolarised. Lower electronic states were searched for at both minima's structures, and not at the other points. The points take a looser SCF tolerance than the default, which moved a test's energy by under 0.2 meV. Where the carrier leaves its orbital on the defect, the difference of the two curves is extended as a straight line. Levels have Kumagai and Oba's correction (Phys. Rev. B 89, 195205), and count from that method's own band edges. The ions beyond the cell are added, as a second vibration that a point charge displaces, to the relaxation energies, Huang–Rhys factors, light, barriers and cross-sections. Cross-sections follow Alkauskas, Yan and Van de Walle (Phys. Rev. B 90, 075202), on each method's anharmonic curves. All take HSE06's electron–phonon coupling with the bands within 26 meV of the edge, uncorrected for the cell's charge, and a point charge's Sommerfeld factor at HSE06's harmonic mean mass. That analysis is by our own code. There is no spin–orbit coupling, dispersion term, vibrational entropy or narrowing of the gap by vibrations.", "lab_check": {"result": "This kind missed most of the marks that were set before it was compared with measurements. Only its levels passed. The figures are HSE06's, mostly for Si, Ge and GaN, and no gate oxide or silicon nitride was checked.", "levels": "Passed in HSE06 and DD-r²SCAN, and missed in the other two. 55 of 57 were found, and missed by 0.13 eV on average (10% of the gap), and by up to 0.67. DD-r²SCAN's missed by 0.13, HISS's by 0.18 and r²SCAN's by 0.28. Differences within a host missed by 0.14 eV, which is 90% of their mean size, though those over 0.2 eV had the right sign in 93% of pairs. The only three in oxides (Ga₂O₃ and ZnO) were all about 0.4 eV too shallow (34 to 71% of their depth). HSE06's gaps of GaN and AlN are 8% too narrow, and the other hybrids' 5 to 16% too wide. Oxides' gaps may be further off.", "relaxation_energies": "Missed. 20 were too large by 0.17 eV on average (53% of the measured mean), as an offset and not a factor, and the other hybrids' were larger still. In GaN about 0.07 eV of that comes from how the measured ones are defined. Changes within a host were good to 28%, and those over 0.1 eV had the right sign in 96% of pairs. Ten phonon energies were 37% too low, largely as they leave out the ions beyond the cell.", "light": "Missed. All 16 energies were too low, by 0.45 eV on average (17%; DD-r²SCAN's missed by 12% and HISS's by 11%) and by up to 1.3 in ZnO, though changes over 0.2 eV within a host all had the right sign. Ten widths in GaN were within 11% on average, but their order was unreliable.", "cross_sections": "Missed badly. 30 of 44 got a value. The 16 that release under three times their relaxation energy were off by a median factor of 10, and by up to 10⁵. The other 14 were off by a median factor of about 6,000, and by up to 10¹⁰ or more, nearly all too low, as were all 7 at attractive centres.", "barriers": "Missed. The cross-sections' own had a value for only 11, which missed by 0.02 eV on average, or as much as their size. Of the 16 classical barriers on the curves, 8 were under 0.1 eV, and the rest were 0.12 to 2.3 eV. So a high barrier or a small cross-section here doesn't show that the real capture is slow."}, "known_error": "A random sample, of 69 levels of 25 defects, was repeated in HSE06 in a cell about twice as large, at one k-point. In gaps over 2 eV the levels moved by 0.3% of the gap on average, the relaxation energies by 1.5% of their mean and the barriers by 5% of theirs. In narrower gaps those were 1.3%, 7% and 27%, the last mostly in a few cases. Cross-sections typically moved under twofold, but at worst by over 10⁵ (in Ge). By the later, fuller set of those repeats, about one in nine distances between the minima, and one in seven Huang–Rhys factors, moved by 10% or more. Searching 26 crossings in all coordinates changed their barriers by about 20% of their mean, and lowered 5 by over 0.1 eV. In a small cell, VASP's HSE06 repeated 172 sums of the two relaxation energies to 0.3% of their mean in the wider gaps, and to 0.5% in the narrower. In one more it ended in another electronic state, and was 55% higher. A barrier that rests on an extended curve is rough. Searching 61 defects again, with three times the random moves, found a lower state at 7 of their 183 stable charges (4%).", "definitions": "Q is the mass-weighted distance along the straight line from the higher charge's minimum (x = 0) to the lower's (x = 1). A charge's relaxation energy is its energy at the other's structure above its own minimum. Its phonon energy is from the cell's curvature along Q about that minimum, and its Huang–Rhys factor counts the phonons in its relaxation. A barrier on the curves is the least classical energy at which the two states meet, with the carrier at its band's edge. Tunnelling or a crossing off the line can make a real activation energy far lower, and a repulsive centre's field adds to it. Marcus's is (released − λ)²/4λ, for the mean relaxation energy λ, where the two are within twofold. A capture is inverted if it releases more than the final charge's relaxation energy. Light's energies are vertical ones, between the level and that band's edge. They're given where they lie in the gap and both charges keep the carrier on the defect, and don't show that it glows. A width is at half height, for a Gaussian. It takes one vibration along the line for all those in the cell, and so is narrower than they would give wherever soft and stiff ones both take part. A cross-section is for direct capture by many phonons alone, into one final structure, and is the coefficient over √(3kT/m), with the density-of-states mass. It leaves out capture through excited or hydrogen-like states, other vibrations, Auger capture and light, so a real one can be far larger. The carrier is taken to be in its band, though many oxides trap holes by themselves. A host's atom between the sites, with an empty site beside it, has sometimes just swung aside by about 1 Å, with its bonds whole. A small v is a vacancy.", "notes_with_values_in_HSE06_unless_they_name_another_method": ["Some of these results are doubtful; see the notes after them."], "band_gap_eV": {"HSE06": 1.35, "DD-r²SCAN": 1.35, "HISS": 1.72, "r²SCAN": 0.96}, "level_above_valence_band_eV": {"HSE06": 0.8, "DD-r²SCAN": 0.74, "HISS": 1.0, "r²SCAN": 0.52}, "distance_between_the_minima_u½Å": {"HSE06": 5.67, "DD-r²SCAN": 5.44, "HISS": 5.26, "r²SCAN": 5.48}, "longest_move_of_an_atom_Å": {"HSE06": 0.6, "DD-r²SCAN": 0.58, "HISS": 0.57, "r²SCAN": 0.58}, "part_of_each_relaxation_energy_from_ions_beyond_the_cell_eV": 0.01, "states": [{"charge": 2, "net_spin_μB": 0, "structure_in_HSE06": "One H lies between the sites, with 1 Ga at 1.61 Å. A 4-fold site of As is empty, 0.73 Å from the H.", "relaxation_energy_eV": {"HSE06": 0.56, "DD-r²SCAN": 0.55, "HISS": 0.6, "r²SCAN": 0.5}, "phonon_energy_meV": {"HSE06": 12, "DD-r²SCAN": 13, "HISS": 14, "r²SCAN": 12}, "Huang_Rhys_factor": {"HSE06": 44.0, "DD-r²SCAN": 42.0, "HISS": 43.0, "r²SCAN": 40.0}}, {"charge": 1, "net_spin_μB": 1, "structure_in_HSE06": "One H lies between the sites, with 1 Ga at 1.60 Å. A 4-fold site of As is empty, 0.82 Å from the H.", "relaxation_energy_eV": {"HSE06": 0.42, "DD-r²SCAN": 0.43, "HISS": 0.42, "r²SCAN": 0.39}, "phonon_energy_meV": {"HSE06": 13, "DD-r²SCAN": 13, "HISS": 14, "r²SCAN": 13}, "Huang_Rhys_factor": {"HSE06": 32.0, "DD-r²SCAN": 32.0, "HISS": 30.0, "r²SCAN": 31.0}}], "electron_capture": {"reaction": "v_As–H_i(+2) + e⁻ → v_As–H_i(+1)", "centre": "attractive", "energy_released_eV": {"HSE06": 0.55, "DD-r²SCAN": 0.61, "HISS": 0.72, "r²SCAN": 0.44}, "barrier_on_the_curves_eV": {"HSE06": 0.14, "DD-r²SCAN": "not found, as the level stops moving", "HISS": "not found, as the level stops moving", "r²SCAN": 0.01}, "Marcus's_barrier_eV": {"HSE06": 0.0, "DD-r²SCAN": 0.01, "HISS": 0.02, "r²SCAN": 0.0}, "emitted_light_eV": {"HSE06": 0.14, "DD-r²SCAN": 0.18, "HISS": 0.31}, "its_width_at_0_K_eV": {"HSE06": 0.09, "DD-r²SCAN": 0.09, "HISS": 0.09}, "absorbed_light_that_frees_the_carrier_eV": {"HSE06": 1.11, "DD-r²SCAN": 1.16, "HISS": 1.32, "r²SCAN": 0.94}, "direct_multiphonon_cross_section_at_300_K_cm²": {"HSE06": 1.2e-14, "r²SCAN": 3.2e-13}, "in_HSE06": {"coupling_eV_per_u½Å": 0.016, "coupling_taken_at": "v_As–H_i(+1)", "Sommerfeld_factor_at_300_K": 5.9, "coefficient_at_300_K_cm³_per_s": 5.7e-07, "cross_section_cm²": {"150 K": 1e-14, "450 K": 1.4e-14}, "its_activation_energy_near_300_K_eV": 0.01}}, "hole_capture": {"reaction": "v_As–H_i(+1) + h⁺ → v_As–H_i(+2)", "centre": "repulsive", "energy_released_eV": {"HSE06": 0.8, "DD-r²SCAN": 0.74, "HISS": 1.0, "r²SCAN": 0.52}, "barrier_rests_on_an_extended_curve_in": "DD-r²SCAN", "barrier_on_the_curves_eV": {"HSE06": 0.04, "DD-r²SCAN": 0.02, "HISS": 0.09, "r²SCAN": 0.0}, "Marcus's_barrier_eV": {"HSE06": 0.05, "DD-r²SCAN": 0.03, "HISS": 0.12, "r²SCAN": 0.0}, "emitted_light_eV": {"HSE06": 0.24, "DD-r²SCAN": 0.19, "HISS": 0.4}, "its_width_at_0_K_eV": {"HSE06": 0.18, "HISS": 0.2}, "absorbed_light_that_frees_the_carrier_eV": {"HSE06": 1.21, "DD-r²SCAN": 1.17, "HISS": 1.41, "r²SCAN": 0.91}, "direct_multiphonon_cross_section_at_300_K_cm²": {"HSE06": 4.9e-16, "DD-r²SCAN": 6.3e-16, "HISS": 6.8e-17, "r²SCAN": 1.2e-15}, "its_range_among_the_hybrids_in_decades": 1.0, "in_HSE06": {"coupling_eV_per_u½Å": 0.0059, "coupling_taken_at": "v_As–H_i(+2)", "Sommerfeld_factor_at_300_K": 0.13, "coefficient_at_300_K_cm³_per_s": 7.5e-09, "cross_section_cm²": {"150 K": 1.4e-16, "450 K": 7.3e-16}, "its_activation_energy_near_300_K_eV": 0.03}}, "agreement_between_methods": {"the_level_lies": {"in the gap's upper half": "HSE06, DD-r²SCAN, HISS and r²SCAN"}, "the_lower_barrier_on_the_curves_is": {"the hole's": "HSE06", "neither, within 0.05 eV or both too high": "r²SCAN"}, "the_electron's_capture_is": {"inverted": "HSE06, DD-r²SCAN, HISS and r²SCAN"}, "the_hole's_capture_is": {"inverted": "HSE06, DD-r²SCAN, HISS and r²SCAN"}, "range_of_λ_among_the_hybrids_as_percent_of_its_mean": 4}, "atoms_in_HSE06": {"orbital_that_takes_the_carrier": "By Löwdin's projections at x = 0.5 and one k-point, which can make like atoms differ, it has 45% on Ga4 (mostly p), and 8% on the half of the atoms that is furthest from the defect.", "bonds_and_near_distances_that_change_most_Å_from_+2_to_+1": ["Ga2–Ga4 4.780 → 4.195", "Ga3–Ga4 4.781 → 4.198", "Ga4–Ga1 4.315 → 3.924", "Ga4–As2 2.394 → 2.484", "As3–Ga4 2.394 → 2.484", "Ga4–As1 2.402 → 2.466", "As1–Ga5 2.496 → 2.454", "As3–Ga7 2.491 → 2.465", "Ga6–As2 2.491 → 2.465"], "shortest_distances_between_a_vacancy's_neighbours_Å": ["Ga–Ga 4.31 → 3.92 (4.01 in the perfect crystal)", "Ga–Ga 4.29 → 4.27 (4.01 in the perfect crystal)", "Ga–Ga 4.29 → 4.27 (4.01 in the perfect crystal)", "Ga–Ga 4.78 → 4.20 (4.01 in the perfect crystal)", "Ga–Ga 4.78 → 4.20 (4.01 in the perfect crystal)", "Ga–Ga 4.76 → 4.66 (4.01 in the perfect crystal)"], "columns": "atom | place at x = 0, in Å from the defect's middle | move to x = 1, in Å | moments at x = 0 and 1, in μB | Bader charges likewise", "nearest_atoms": ["H1 | -0.21 0.21 0.21 | -0.09 0.09 -0.05 | 0.00 0.03 | -0.44 -0.43", "Ga1 | -1.14 1.14 1.14 | -0.05 0.05 0.00 | 0.00 0.04 | 0.91 0.89", "Ga2 | -1.48 -1.88 -1.88 | 0.06 0.01 0.06 | 0.00 0.03 | 0.77 0.77", "Ga3 | 1.88 1.48 -1.88 | -0.01 -0.06 0.05 | 0.00 0.03 | 0.77 0.77", "Ga4 | 1.90 -1.90 1.50 | -0.31 0.31 -0.41 | 0.00 0.40 | 0.78 0.57", "As1 | 3.07 -3.07 -0.24 | 0.00 0.00 0.04 | 0.00 0.08 | -0.81 -0.80", "As2 | 3.08 -0.17 2.66 | -0.06 -0.06 -0.06 | 0.00 0.05 | -0.80 -0.80", "As3 | 0.17 -3.08 2.66 | 0.06 0.06 -0.06 | 0.00 0.06 | -0.80 -0.80", "Ga5 | 4.50 -4.50 1.23 | -0.01 0.01 -0.01 | 0.00 0.03 | 0.81 0.81", "Ga6 | 4.50 -1.65 4.08 | -0.04 0.01 -0.04 | 0.00 0.02 | 0.81 0.82", "Ga7 | 1.65 -4.50 4.08 | -0.01 0.04 -0.04 | 0.00 0.02 | 0.81 0.82"]}, "curves_in_HSE06": {"columns": "x | Q in u½Å | the cell's energy in eV above its own minimum, of v_As–H_i(+2) | of v_As–H_i(+1). Brackets mark a point that the curve leaves out, as one charge's electrons are changing their state there or before it, and a dash one that wasn't obtained.", "points": ["-1.97 | -11.17 | 2.484 | –", "-1.47 | -8.35 | 1.397 | –", "-0.98 | -5.57 | 0.611 | (0.871)", "-0.49 | -2.79 | 0.148 | 0.609", "0.00 | 0.00 | 0.000 | 0.400", "0.17 | 0.94 | 0.016 | 0.324", "0.33 | 1.89 | 0.064 | 0.231", "0.50 | 2.83 | 0.142 | 0.139", "0.67 | 3.78 | 0.249 | 0.065", "0.83 | 4.72 | 0.384 | 0.017", "1.00 | 5.67 | 0.544 | 0.000", "1.49 | 8.42 | 1.119 | 0.146", "1.98 | 11.24 | (1.727) | 0.560", "2.48 | 14.06 | – | 1.059", "2.98 | 16.88 | – | 1.505"]}, "host_crystal": {"primitive_cell_Å": ["2.8340 -2.8341 0.0000", "-2.8340 0.0000 -2.8340", "2.8340 2.8341 0.0000"], "supercell_matrix": [[3, 6, 3], [3, 0, 3], [3, 0, -3]], "nearest_image_Å": 17, "means_over_directions_in_r²SCAN": {"optical_permittivity": 11.67, "static_permittivity": 13.6, "mean_longitudinal_optical_phonon_meV": 36}, "masses_of_one_band_and_valley_in_HSE06": {"electron": {"density_of_states": 0.061, "harmonic_mean": 0.061}, "hole": {"density_of_states": 0.58, "harmonic_mean": 0.13}}}, "notes_on_the_results": {"notes_with_values_in_HSE06_unless_they_name_another_method": ["This v_As–H_i(+1) lies 0.02 eV above the lowest that was found at that charge, though at one k-point that may only reflect how it's turned. The level between the two charges' lowest states is at 0.77 eV from the valence band's edge.", "v_As–H_i(+1) is never the lowest charge (a negative U), by at least 0.24 eV: +2 and 0 are equal at 0.54 eV from the valence band's edge.", "In HSE06 an atom moves by over 0.6 Å, so one straight vibration describes the change only roughly.", "In DD-r²SCAN and HISS the level stops moving along the line before it reaches the conduction band. An excited state, which an extended curve may follow, or other motions could still take it there, so this doesn't show that electrons are captured slowly.", "In this host bonds that should be equal can come out slightly unequal. "]}, "run_times": ["HSE06 relaxation and search for lower electronic states in our DFT code, 3 runs (216 atoms): 41 to 71 s each on one H100.", "HSE06 in our DFT code: both charges' relaxations, the points of both curves, and the searches for lower electronic states (216 atoms): 456 s on one H100.", "HSE06 relaxation of the perfect supercell, and band edges in the primitive cell, in our DFT code (216 atoms): 14 s on one H200.", "HSE06 electron–phonon couplings with the band edges in our DFT code (216 atoms): 603 s on one H100.", "DD-r²SCAN in our DFT code: both charges' relaxations, the points of both curves, and the searches for lower electronic states (216 atoms): 517 s on one H100.", "DD-r²SCAN relaxation of the perfect supercell, and band edges in the primitive cell, in our DFT code (216 atoms): 17 s on one H100.", "HISS in our DFT code: both charges' relaxations, the points of both curves, and the searches for lower electronic states (216 atoms): 511 s on one H100.", "HISS relaxation of the perfect supercell, and band edges in the primitive cell, in our DFT code (216 atoms): 37 s on one H100.", "r²SCAN in our DFT code: both charges' relaxations, the points of both curves, and the searches for lower electronic states (216 atoms): 3,149 s on 32 vCPUs (AMD EPYC 9755).", "r²SCAN relaxation of the perfect supercell, and band edges in the primitive cell, in our DFT code (216 atoms): 69 s on 32 vCPUs (AMD EPYC 9755)."]}